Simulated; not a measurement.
{"formula": "AlH3", "space_group": "R-3c", "property": "relaxed structure and ground state", "method": {"name": "vdW-DF3-opt2", "program": "VASP 6.6.1", "in_general": "The crystal is relaxed with density functional theory in VASP, a plane-wave PAW code, using vdW-DF3-opt2, a nonlocal van der Waals functional, with spin. DFT starts from a learned potential's guess (PET-MAD or PET-OMat) where that lies near the starting structure, and from the starting structure too where the guess goes far. A few collinear magnetic orders are tried wherever a moment survives, and the relaxation keeps the starting symmetry unless such an order lowers it. All this is at 0 K, for perfectly ordered crystals, without zero-point energy, spin–orbit coupling or a Hubbard U. VASP gives the energies, forces and stresses, and our own optimiser moves the atoms and the cell, with the stress corrected for the finite cutoff."}, "values": {"volume_Å3_per_atom": 8.28, "density_g_per_cm3": 1.5, "formation_energy_eV_per_atom": -0.076, "band_gap_eV": 2.44, "least_direct_gap_eV": 2.53, "magnetic_order": "none"}, "structure": {"cell": {"a": 4.406, "c": 11.822}, "sites": [["Al", "6b", 0, 0, 0], ["H", "18e", 0.362, 0, 0.25]], "relaxed_in": "vdW-DF3-opt2", "starting_structure": "a calculated one from the Materials Project", "before_relaxation": {"space_group": "R-3c", "cell": {"a": 4.407, "c": 11.711}, "sites": [["Al", "6b", 0, 0, 0], ["H", "18e", 0.3674, 0, 0.25]]}}, "notes_on_the_results": {"notes": ["Relaxed AlH₃: space group R-3c, 8 atoms in the primitive cell, 8.28 Å³ per atom, 1.50 g/cm³", "Neighbours: Al has 6 H at 1.72 Å [AlH₆ octahedron]. H has 2 Al at 1.72 Å (139° apart). The shortest Al–Al distance is 3.22 Å.", "Formation energy: −0.076 eV per atom, from fcc Al (space group Fm-3m) and H₂ molecules.", "Magnetism: no moments survive from a start with parallel spins.", "Band gap (vdW-DF3-opt2): 2.44 eV, indirect, from a point near k = (0.14, 0.23, 0.85) to Γ. The least direct gap is 2.53 eV, at Γ. Here k is in the reciprocal axes of the conventional cell."]}, "run_times": {"this_calculation": ["VASP, vdW-DF3-opt2 single point, 2 runs (8 atoms): 8 s (7×7×7 k-mesh) and 10 s (4×4×4 k-mesh, spin-polarised, light settings) on 16 vCPUs (AMD EPYC).", "The learned potential PET-OMat, finite-difference Hessian to precondition DFT's relaxation (8 atoms): 10 s on 4 vCPUs (AMD EPYC).", "VASP, vdW-DF3-opt2 relaxation (8 atoms, 4×4×4 k-mesh, 4 steps): 35 s on 16 vCPUs (Intel Xeon).", "VASP, vdW-DF3-opt2 single point with band energies (8 atoms, 5×5×5 k-mesh, bands at 136 k-points): 16 s on 16 vCPUs (AMD EPYC).", "Together these used 19 vCPU-minutes."]}}